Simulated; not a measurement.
{"formula": "Na2Cu(NO3)4", "space_group": "P2_1/c", "property": "relaxed structure and formation energy", "method": {"name": "r²SCAN", "program": "dft", "known_error": "On oxides and halides in our tests, it missed measured formation enthalpies by 0.07 eV per atom and volumes by 1% on average. Its competing phases and elements may have used any of our builds. Put on one zero, their energies agreed within 0.13 meV per atom in nine of ten, but about one magnetic run in fifty ended in another state."}, "notes": ["A learned potential took the relaxation's first steps, and DFT finished it. No distortion of lower symmetry was looked for, except any that an order of spins or orbitals brings, so the crystal may be unstable against one.", "The hull is built from a list of measured and predicted phases of these elements, in the same method. Most of those were relaxed by a learned potential and then loosely by DFT, which in a few left the potential's cell as it was.", "In our tests the cohesive energies of 22 transition metals missed by 0.4 eV per atom on average, and a compound carries its elements' errors in proportion.", "A label such as N1 counts that element's sites, in the structure's order.", "The formation energy is relative to bcc Na, fcc Cu, N₂ molecules and O₂ molecules.", "Our list of phases has no other structure of this formula, so none was compared.", "r²SCAN can choose the wrong magnetic order, or give one to a crystal that really has none."], "caution": "Some of these results are doubtful; see the notes after them.", "values": {"formation_energy_eV_per_atom": -0.712, "energy_above_hull_meV_per_atom": 0, "cohesive_energy_eV_per_atom": 3.83, "band_gap_eV": 1.73, "gap_is_direct": false, "least_direct_gap_eV": 2.11, "density_g_per_cm3": 2.47, "volume_Å3_per_atom": 12.67, "magnetic_order": "ferromagnetic", "kind_of_order_is_decided_in_this_method": false, "net_moment_μB_per_formula_unit": 1.0, "dimensions_of_bonding": 3, "is_polar": false, "nearest_neighbours_Å": {"N–O": 1.23, "Cu–O": 1.95, "Na–O": 2.36}, "neighbours": {"Na": "8 O (6 at 2.36 to 2.51 and 2 at 2.90 to 3.00 Å) [1 more O at 3.26 Å]", "Cu": "8 O (4 at 1.95 to 1.96 and 4 at 2.74 to 2.82 Å) [CuO₄ square; 2 more O at 3.14 Å]", "N1 and N2": "3 O at 1.23 to 1.29 Å", "O1": "1 N at 1.23 Å and 1 Na at 2.37 Å", "O2": "1 N at 1.29 Å, 1 Cu at 1.95 Å (N–O–Cu 115°) and 1 Na at 2.42 Å", "O3": "1 N at 1.29 Å, 1 Cu at 1.96 Å (N–O–Cu 112°) and 1 Na at 3.00 Å", "O4": "1 N at 1.23 Å and 2 Na at 2.51 and 2.90 Å", "O5": "1 N at 1.23 Å, 1 Na at 2.43 Å and 1 Cu at 2.74 Å", "O6": "1 N at 1.24 Å and 2 Na at 2.36 and 2.44 Å"}, "shortest_distances_of_other_pairs_Å": {"Cu–N": 2.73, "Na–N": 3.08, "Na–Na": 3.81, "Na–Cu": 3.96}, "lowest_mixture_of_other_formulas": [{"formula": "NaNO3", "space_group": "R-3c", "share_of_atoms": 0.526, "formation_energy_eV_per_atom": -1.001, "structure_is_from": "the Materials Project"}, {"formula": "Cu(NO3)2", "space_group": "Pmn2_1", "share_of_atoms": 0.474, "formation_energy_eV_per_atom": -0.371, "structure_is_from": "the Materials Project"}], "energy_above_that_mixture_meV_per_atom": -9}, "structure": {"cell": {"a": 6.989, "b": 7.705, "c": 8.946, "beta": 91.17}, "sites": [["Na", "4e", 0.2784, 0.0638, 0.3855], ["Cu", "2a", 0, 0, 0], ["N", "4e", 0.1428, 0.1019, 0.7276], ["N", "4e", 0.3043, 0.7118, 0.5608], ["O", "4e", 0.0466, 0.5251, 0.1886], ["O", "4e", 0.1494, 0.1453, 0.8675], ["O", "4e", 0.1678, 0.6992, 0.4626], ["O", "4e", 0.2348, 0.1916, 0.6411], ["O", "4e", 0.3252, 0.5971, 0.6554], ["O", "4e", 0.4083, 0.6588, 0.0535]], "relaxed_in": "r²SCAN", "before_relaxation": {"source": "a calculated one from the Materials Project", "space_group": "P2_1/c", "cell": {"a": 7.04, "b": 7.749, "c": 9.075, "beta": 90.13}, "sites": [["Na", "4e", 0.2762, 0.0558, 0.3853], ["Cu", "2a", 0, 0, 0], ["N", "4e", 0.1483, 0.1034, 0.7283], ["N", "4e", 0.3101, 0.7093, 0.559], ["O", "4e", 0.0501, 0.5236, 0.1905], ["O", "4e", 0.1546, 0.1469, 0.8678], ["O", "4e", 0.1731, 0.702, 0.4618], ["O", "4e", 0.2424, 0.1926, 0.6411], ["O", "4e", 0.3299, 0.589, 0.6486], ["O", "4e", 0.4144, 0.6602, 0.0554]]}}, "notes_on_the_results": {"notes": ["The lowest orders that were compared lie within 1 meV per magnetic atom of each other, so in this method the crystal would order only below about 10 K, if at all, unless other pairs of spins couple more strongly.", "Through its 8 O, Na shares edges with 1 Na, 1 Cu and 2 N, and corners with 2 Na, 2 Cu and 4 N. Through its 8 O, Cu shares edges with 2 Na and 4 N, and corners with 4 Na. Through its 3 O, each N shares edges with 1 Na and 1 Cu, and corners with 2 Na.", "The relaxed crystal is itself among the listed phases, one from the Materials Project, and the Materials Project or the COD lists a sample in its space group.", "The magnetic order is undecided, since the lowest states are too close to rank with confidence.", "The gap depends on the order: in r²SCAN and on the same k-points, another state, with opposed spins and no net moment, has a gap that is 0.05 eV wider.", "The band gap runs from the top of the valence bands at Γ in the majority spin to the bottom of the conduction bands at the zone-boundary point k = (0.5, 0, 0) in the other. The least direct gap within one spin lies at the zone-boundary point k = (0.5, 0, 0). Here k is in the reciprocal axes of the conventional cell.", "Without a U, the gap in r²SCAN of a compound with moments on an open d shell can be several times too narrow."]}, "run_times": {"relaxation_and_ground_state": ["The learned potential PET-MAD, first guess at the structure, which DFT may not use (38 atoms): 20 s on 4 vCPUs (AMD EPYC).", "r²SCAN single point, 11 runs (spin-polarised): from 11 s (38 atoms, 24 k-points, light settings) to 54 s (38 atoms, 90 k-points) on 16 vCPUs (AMD EPYC), summing to 3.9 min.", "r²SCAN single point (38 atoms, 24 k-points, light settings): 16 s on 4 vCPUs (AMD EPYC).", "r²SCAN relaxation (38 atoms, 24 k-points, spin-polarised, 8 steps): 31 s on 16 vCPUs (AMD EPYC).", "r²SCAN single point with band energies, 2 runs (38 atoms, 90 k-points, spin-polarised): 39 s (bands at 40 k-points) and 55 s (bands at 72 k-points) on 16 vCPUs (AMD EPYC).", "Together these used 99 vCPU-minutes."]}}